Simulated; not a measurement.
{"formula": "C18H30F2O2P2", "space_group": "P-1", "property": "spin–orbit splittings at the band edges", "method": {"name": "r²SCAN with spin–orbit coupling", "program": "dft", "known_error": "In our tests on 11 semiconductors with no atom heavier than tellurium, r²SCAN's split-off energies were typically 5% under the measured ones (in Carrier and Wei, arXiv:cond-mat/0403409), while its gaps are usually too narrow, and its spin splittings have had only one test against measurement (Sakano et al., arXiv:1205.3005)."}, "notes": ["The bands, and so the gap, were made self-consistent with spin–orbit coupling, with no atom moved.", "The crystal has an inversion, which with time reversal keeps every level twofold, so no band's spins are split.", "Coordinates of k are in the reciprocal axes of the conventional cell.", "The remaining notes are on the crystal's structure and ground state.", "In a crystal of molecules, the gap in r²SCAN+rVV10 was typically 35 to 45% narrower than by G₀W₀ in our tests."], "values": {"r²SCAN_gap_without_the_coupling_eV": 3.19, "r²SCAN_gap_with_the_coupling_eV": 3.19, "valence_top_at": "near k = (0.33, 0.17, −0.5)", "conduction_bottom_at": "near k = (−0.46, 0.33, 0.37)", "valence_spin_splitting_meV": 0, "valence_spin_splitting_coefficient_α_eV_Å": 0, "conduction_spin_splitting_meV": 0, "conduction_spin_splitting_coefficient_α_eV_Å": 0}, "structure": {"cell": {"a": 6.894, "b": 8.372, "c": 8.492, "alpha": 95.32, "beta": 101.61, "gamma": 105.68}, "sites": [["C", "2i", 0.0457, 0.457, 0.2804], ["C", "2i", 0.0584, 0.0789, 0.6624], ["C", "2i", 0.0849, 0.0831, 0.3784], ["C", "2i", 0.1381, 0.156, 0.5411], ["C", "2i", 0.24, 0.4086, 0.2657], ["C", "2i", 0.3344, 0.488, 0.1331], ["C", "2i", 0.3907, 0.9485, 0.1759], ["C", "2i", 0.4285, 0.1365, 0.2248], ["C", "2i", 0.419, 0.797, 0.6105], ["H", "2i", 0.0145, 0.5905, 0.6183], ["H", "2i", 0.077, 0.5921, 0.831], ["H", "2i", 0.0797, 0.5938, 0.2999], ["H", "2i", 0.0718, 0.0981, 0.8928], ["H", "2i", 0.2315, 0.4384, 0.0126], ["H", "2i", 0.2883, 0.9017, 0.0545], ["H", "2i", 0.2771, 0.8322, 0.6097], ["H", "2i", 0.3549, 0.4501, 0.3815], ["H", "2i", 0.319, 0.8772, 0.2616], ["H", "2i", 0.3623, 0.6237, 0.1555], ["H", "2i", 0.3762, 0.6605, 0.5815], ["H", "2i", 0.4834, 0.4668, 0.1322], ["H", "2i", 0.4904, 0.2019, 0.1312], ["H", "2i", 0.4849, 0.8508, 0.5138], ["H", "2i", 0.4626, 0.0786, 0.8238], ["P", "2i", 0.1737, 0.1779, 0.2096], ["O", "2i", 0.1278, 0.1662, 0.8152], ["F", "2i", 0.2757, 0.3105, 0.5893]], "relaxed_in": "r²SCAN+rVV10", "starting_structure": "a measured one from the Crystallography Open Database"}, "ground_state": {"method": "r²SCAN+rVV10", "program": "dft", "energy_above_hull_meV_per_atom": 159, "magnetic_order": "none"}, "notes_on_the_results": {"notes": ["Without the coupling, neither edge is a threefold level that lies clear of the other bands, so no split-off energy is given.", "The remaining notes are on the crystal's structure and ground state.", "Its volume ends 8% smaller than in the measured structure from which it began. The calculation leaves out thermal and zero-point expansion."]}, "run_times": {"this_property": ["r²SCAN single point, 2 runs (54 atoms): 7 s (24 k-points) and 14 s (96 k-points) on 16 vCPUs (AMD EPYC).", "r²SCAN single point with band energies, 3 runs (54 atoms, 24 k-points): from 7 s (bands at 15 k-points) to 16 s (bands at 68 k-points) on 16 vCPUs (AMD EPYC), summing to 38 s.", "r²SCAN+SOC single point with band energies (54 atoms, 24 k-points, with a search for the band edges over many further k-points): 14 s on 16 vCPUs (AMD EPYC).", "Together these used 19 vCPU-minutes."]}}